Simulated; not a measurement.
{"formula": "Pd8Pt2Sn", "space_group": "C2/m", "property": "relaxed structure and formation energy", "method": {"name": "r²SCAN", "program": "dft", "known_error": "On alloys and other crystals with few anions or none in our tests, it missed measured formation enthalpies by 0.05 eV per atom and volumes by 1.5% on average. Its competing phases and elements may have used any of our builds. Put on one zero, their energies agreed within 0.13 meV per atom in nine of ten, but about one magnetic run in fifty ended in another state."}, "notes": ["A learned potential took the relaxation's first steps, and DFT finished it. No distortion of lower symmetry was looked for, except any that an order of spins or orbitals brings, so the crystal may be unstable against one.", "The values with spin–orbit coupling rest on a further run, with no atom moved. All the others leave it out.", "The hull is built from a list of measured and predicted phases of these elements, in the same method. Most of those were relaxed by a learned potential and then loosely by DFT, which in a few left the potential's cell as it was.", "In our tests the cohesive energies of 22 transition metals missed by 0.4 eV per atom on average, and a compound carries its elements' errors in proportion.", "The states at the Fermi level are averaged over about 0.1 eV.", "A label such as Pd1 counts that element's sites, in the structure's order.", "The formation energy is relative to fcc Pd (ferromagnetic in r²SCAN, unlike the real metal; the moments lower that metal by about 10 meV per Pd atom), fcc Pt and grey Sn.", "Our list of phases has no other structure of this formula, so none was compared.", "r²SCAN puts grey tin, the reference for Sn, about 0.1 eV per atom too far below white tin, the metal (against the real difference in Mehl et al., arXiv:2010.07168). So a metal's formation energy can be about 0.1 eV too high for each Sn atom, as our fit to measured intermetallics also finds, with a wide scatter. That changes its energy above the hull only where elemental Sn is a competing phase."], "structure": {"cell": {"a": 14.227, "b": 3.96, "c": 6.182, "beta": 104.65}, "sites": [["Pd", "4i", 0.091, 0, 0.4523], ["Pd", "4i", 0.1827, 0, 0.9077], ["Pd", "4i", 0.3637, 0, 0.8195], ["Pd", "4i", 0.4539, 0, 0.2734], ["Pt", "4i", 0.2738, 0, 0.3673], ["Sn", "2a", 0, 0, 0]], "relaxed_in": "r²SCAN", "before_relaxation": {"source": "a calculated one from the Alexandria database", "space_group": "C2/m", "cell": {"a": 14.359, "b": 3.997, "c": 6.241, "beta": 104.62}, "sites": [["Pd", "4i", 0.0914, 0, 0.4531], ["Pd", "4i", 0.1828, 0, 0.9084], ["Pd", "4i", 0.3633, 0, 0.8182], ["Pd", "4i", 0.4538, 0, 0.2729], ["Pt", "4i", 0.2739, 0, 0.367], ["Sn", "2a", 0, 0, 0]]}}, "values": {"formation_energy_eV_per_atom": -0.208, "energy_above_hull_meV_per_atom": 2, "cohesive_energy_eV_per_atom": 4.52, "band_gap_eV": 0.0, "states_at_fermi_level_per_eV_per_atom": 1.12, "unenhanced_sommerfeld_coefficient_mJ_per_K2_per_mol_of_atoms": 2.64, "density_g_per_cm3": 13.41, "volume_Å3_per_atom": 15.32, "magnetic_order": "none", "formation_energy_with_spin_orbit_eV_per_atom": -0.21, "band_gap_with_spin_orbit_eV": 0.0, "states_at_fermi_level_with_spin_orbit_per_eV_per_atom": 1.04, "dimensions_of_bonding": 3, "is_polar": false, "nearest_neighbours_Å": {"Pd–Pd": 2.76, "Pd–Pt": 2.76, "Pt–Pt": 2.76, "Pd–Sn": 2.77}, "neighbours": {"Pd1": "1 Sn at 2.77 Å, 8 Pd (4 at 2.78, 1 at 2.79 and 3 at 2.80 Å) and 3 Pt (1 at 2.78 and 2 at 2.79 Å) [cuboctahedron]", "Pd2": "8 Pd (1 at 2.76, 5 at 2.79 and 2 at 2.80 Å), 3 Pt (2 at 2.78 and 1 at 2.81 Å) and 1 Sn at 2.80 Å [cuboctahedron]", "Pd3": "7 Pd at 2.76 to 2.80 Å, 3 Pt (1 at 2.76 and 2 at 2.82 Å) and 2 Sn at 2.80 Å [cuboctahedron]", "Pd4": "1 Pt at 2.77 Å, 9 Pd (1 at 2.77, 3 at 2.78 and 5 at 2.80 Å) and 2 Sn at 2.79 Å [cuboctahedron]", "Pt": "2 Pt at 2.76 Å and 10 Pd at 2.76 to 2.82 Å [cuboctahedron]", "Sn": "12 Pd (2 at 2.77, 4 at 2.79 and 6 at 2.80 Å) [cuboctahedron]"}, "shortest_distances_of_other_pairs_Å": {"Sn–Sn": 3.96, "Pt–Sn": 3.98}, "lowest_mixture_of_other_formulas": [{"formula": "Pd13Sn2", "space_group": "P-1", "share_of_atoms": 0.455, "formation_energy_eV_per_atom": -0.291, "structure_is_from": "OQMD"}, {"formula": "PdPt", "space_group": "R-3m", "share_of_atoms": 0.364, "formation_energy_eV_per_atom": -0.04, "structure_is_from": "the Materials Project"}, {"formula": "Pd5Sn", "space_group": "Cmme", "share_of_atoms": 0.182, "formation_energy_eV_per_atom": -0.353, "structure_is_by_analogy": true}], "energy_above_that_mixture_meV_per_atom": 2}, "notes_on_the_results": {"notes": ["The relaxed crystal is itself among the listed phases, one from Alexandria.", "No lower state came from starting with parallel or opposed spins."]}, "run_times": {"relaxation_and_ground_state": ["The learned potential PET-MAD, first guess at the structure, which DFT may not use (11 atoms): 14 s on 4 vCPUs (AMD EPYC).", "r²SCAN single point, 4 runs (11 atoms): from 14 s (200 k-points, light settings) to 20 s (72 k-points, spin-polarised) on 4 vCPUs (AMD EPYC), summing to 65 s.", "r²SCAN single point, 18 runs: from 8 s (11 atoms, 200 k-points, spin-polarised, light settings) to 43 s (22 atoms, 120 k-points, spin-polarised, light settings) on 16 vCPUs (AMD EPYC), summing to 5.0 min.", "r²SCAN relaxation, 2 runs (11 atoms): 14 s (225 k-points, 5 steps) and 27 s (600 k-points, 4 steps) on 16 vCPUs (AMD EPYC).", "r²SCAN single point with band energies (11 atoms, 280 k-points, bands at 398 k-points): 19 s on 16 vCPUs (AMD EPYC).", "r²SCAN single point with density of states (11 atoms, 135 k-points, 1,080-point k-mesh for the density of states): 13 s on 16 vCPUs (AMD EPYC).", "r²SCAN+SOC single point with density of states (11 atoms, 135 k-points, 1,080-point k-mesh for the density of states): 46 s on 16 vCPUs (AMD EPYC).", "Together these used 1.9 vCPU-hours."]}}